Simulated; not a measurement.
{"formula": "Rb3MgCd2Cl9", "space_group": "P-3m1", "property": "band gap", "method": {"name": "HSE06, without phonons or spin–orbit coupling, but for the values that name the coupling", "program": "dft"}, "values": {"band_gap_eV": 4.14, "gap_type": "indirect", "valence_top_at": "A", "conduction_bottom_at": "Γ", "least_direct_gap_eV": 4.17, "least_direct_gap_at": "Γ", "band_gap_with_spin_orbit_eV": 4.11}, "structure": {"cell": {"a": 7.222, "c": 8.851}, "sites": [["Rb", "1a", 0, 0, 0], ["Rb", "2d", "1/3", "2/3", 0.3315], ["Mg", "1b", 0, 0, 0.5], ["Cd", "2d", "1/3", "2/3", 0.8265], ["Cl", "3e", 0.5, 0, 0], ["Cl", "6i", 0.1624, 0.8376, 0.6613]], "relaxed_in": "r²SCAN+rVV10", "starting_structure": "a calculated one from the Alexandria database"}, "ground_state": {"method": "r²SCAN+rVV10", "program": "dft", "energy_above_hull_meV_per_atom": 18, "band_gap_eV": 3.4, "magnetic_order": "none"}, "notes_on_the_results": {"notes": ["The gap with spin–orbit coupling is HSE06's, less the 0.03 eV that the coupling takes from the gap in r²SCAN on this structure."], "on_the_method": {"known_error": "In our tests on ten ionic halides to which it gave 4 to 6 eV, HSE06 was 1.1 to 2.6 eV narrower than the measured band gap."}}, "run_times": {"this_property": ["HSE06 single point with band energies (15 atoms, 18 k-points, bands at 2 k-points): 34 s on 16 vCPUs (Intel Xeon).", "r²SCAN single point, 2 runs (15 atoms): 20 s (36 k-points) and 21 s (5×5×5 k-mesh) on 4 vCPUs (Intel Xeon).", "r²SCAN single point with band energies, 2 runs (15 atoms, 36 k-points): 19 s (bands at 6 k-points) and 26 s (bands at 25 k-points) on 4 vCPUs (Intel Xeon).", "r²SCAN+SOC single point with band energies (15 atoms, 36 k-points, with a search for the band edges over many further k-points): 21 s on 16 vCPUs (Intel Xeon).", "Together these used 20 vCPU-minutes.", "Of these, the runs added for a study of the band edges with spin–orbit coupling (methods run: r²SCAN, r²SCAN+SOC) used 11 vCPU-minutes.", "A calculation may also rest on runs that weren't added for it."]}}